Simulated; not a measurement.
{"series": "Wet etching by HF, with 1 further water molecule: Si–OSiH₃, with OH or CH₃ on the centre", "what_changes": "the number of CH₃ groups on the centre", "about": "These values are gathered from the members' own records, and the series may have further members that aren't given here. A pair of members is compared in the methods that have both. The methods disagree on it if two put it in opposite orders, each by more than any stated margin, and it's otherwise too close to tell if one is within that margin. Signs are counted likewise. A percentage is null where the mean size is within the margin. Agreement between methods doesn't show that they're right.", "quantities": [{"quantity": "the free-energy barrier at 25 °C, in kJ/mol, as the largest rise from the separate reactants, their complex or an intermediate", "methods_and_checks": ["Each cluster is a free molecule, whose name gives the bond that breaks after a dash, or as atoms 1 and 2 of its SMILES, and one step's rate isn't a film's etch rate. The functionals' values are def2-TZVPD single points by PySCF 2.15.1, in SMD water unless another continuum is named, on B3LYP-D4's structures, which a learned potential proposed, and with B3LYP-D4's vibrations. Any CCSD(T) is Psi4 1.11's DLPNO, with MP2's correction to the basis limit and ωB97M-V's solvation. The separate reactants are the cluster alone, and the etchant with its waters, each at 1 mol/L but for water, which is pure. Every method's barrier is along the path whose top is the lowest found by ωB97M-V, though it may start from a minimum beside that path, and every method's highest free energy is on that same path, which needn't be the lowest by the other methods. These calculations missed their check against measurements. ωB97M-V's barriers are 13 kJ/mol (17%) off on average for molecules in water, and order 49 of 53 clearly different pairs rightly, but its differences are about as far off as the measured ones are large. Against films' etch rates it's 27 kJ/mol (30%) off for Si, Ge and their compounds, and 44 (54%) too low for metals' oxides. It orders only 24 of 35 clear pairs of films rightly, and wrongly makes nitride faster than silica in dilute HF, and Ge slower than Si in H₂O₂."], "members": [{"member": "Si(OH)₃–OSiH₃", "note": "Associative.", "ωB97M-V": 73.0, "PBE0-D3(BJ)": 76.4, "r²SCAN-D4": 65.0, "LC-ωPBE-D3(BJ)": 78.0, "CCSD(T)": 82.2, "ωB97M-V in C-PCM": 80.8}, {"member": "Si(CH₃)(OH)₂–OSiH₃", "note": "Associative.", "ωB97M-V": 86.2, "PBE0-D3(BJ)": 88.9, "r²SCAN-D4": 77.7, "LC-ωPBE-D3(BJ)": 90.9, "CCSD(T)": 94.9, "ωB97M-V in C-PCM": 92.9}], "agreement": {"margin": 4.0, "all methods": {"on_each_member's_sign": {"agree": 2, "disagree": 0}, "on_each_pair's_order": {"agree": 1, "disagree": 0}}, "PBE0-D3(BJ) against ωB97M-V": {"on_each_member's_sign": {"agree": 2, "disagree": 0}, "on_each_pair's_order": {"agree": 1, "disagree": 0}, "mean_difference": 3.05, "mean_absolute_difference_as_percent_of_the_mean_size": 3.8, "mean_absolute_difference_in_changes_between_members_as_percent_of_their_mean_size": 5.3}, "r²SCAN-D4 against ωB97M-V": {"on_each_member's_sign": {"agree": 2, "disagree": 0}, "on_each_pair's_order": {"agree": 1, "disagree": 0}, "mean_difference": -8.25, "mean_absolute_difference_as_percent_of_the_mean_size": 10.4, "mean_absolute_difference_in_changes_between_members_as_percent_of_their_mean_size": 3.8}, "LC-ωPBE-D3(BJ) against ωB97M-V": {"on_each_member's_sign": {"agree": 2, "disagree": 0}, "on_each_pair's_order": {"agree": 1, "disagree": 0}, "mean_difference": 4.85, "mean_absolute_difference_as_percent_of_the_mean_size": 6.1, "mean_absolute_difference_in_changes_between_members_as_percent_of_their_mean_size": 2.3}, "CCSD(T) against ωB97M-V": {"on_each_member's_sign": {"agree": 2, "disagree": 0}, "on_each_pair's_order": {"agree": 1, "disagree": 0}, "mean_difference": 8.95, "mean_absolute_difference_as_percent_of_the_mean_size": 11.2, "mean_absolute_difference_in_changes_between_members_as_percent_of_their_mean_size": 3.8}, "ωB97M-V in C-PCM against ωB97M-V": {"on_each_member's_sign": {"agree": 2, "disagree": 0}, "on_each_pair's_order": {"agree": 1, "disagree": 0}, "mean_difference": 7.25, "mean_absolute_difference_as_percent_of_the_mean_size": 9.1, "mean_absolute_difference_in_changes_between_members_as_percent_of_their_mean_size": 8.3}}}, {"quantity": "the path's highest free energy above the separate reactants at 25 °C, in kJ/mol", "methods_and_checks": ["Each cluster is a free molecule, whose name gives the bond that breaks after a dash, or as atoms 1 and 2 of its SMILES, and one step's rate isn't a film's etch rate. The functionals' values are def2-TZVPD single points by PySCF 2.15.1, in SMD water unless another continuum is named, on B3LYP-D4's structures, which a learned potential proposed, and with B3LYP-D4's vibrations. Any CCSD(T) is Psi4 1.11's DLPNO, with MP2's correction to the basis limit and ωB97M-V's solvation. The separate reactants are the cluster alone, and the etchant with its waters, each at 1 mol/L but for water, which is pure. Every method's barrier is along the path whose top is the lowest found by ωB97M-V, though it may start from a minimum beside that path, and every method's highest free energy is on that same path, which needn't be the lowest by the other methods. These calculations missed their check against measurements. ωB97M-V's barriers are 13 kJ/mol (17%) off on average for molecules in water, and order 49 of 53 clearly different pairs rightly, but its differences are about as far off as the measured ones are large. Against films' etch rates it's 27 kJ/mol (30%) off for Si, Ge and their compounds, and 44 (54%) too low for metals' oxides. It orders only 24 of 35 clear pairs of films rightly, and wrongly makes nitride faster than silica in dilute HF, and Ge slower than Si in H₂O₂."], "members": [{"member": "Si(OH)₃–OSiH₃", "ωB97M-V": 73.0, "PBE0-D3(BJ)": 76.4, "r²SCAN-D4": 65.0, "LC-ωPBE-D3(BJ)": 78.0, "CCSD(T)": 82.2, "ωB97M-V in C-PCM": 80.8}, {"member": "Si(CH₃)(OH)₂–OSiH₃", "ωB97M-V": 86.2, "PBE0-D3(BJ)": 88.9, "r²SCAN-D4": 77.7, "LC-ωPBE-D3(BJ)": 90.9, "CCSD(T)": 94.9, "ωB97M-V in C-PCM": 92.9}], "agreement": {"margin": 4.0, "all methods": {"on_each_member's_sign": {"agree": 2, "disagree": 0}, "on_each_pair's_order": {"agree": 1, "disagree": 0}}, "PBE0-D3(BJ) against ωB97M-V": {"on_each_member's_sign": {"agree": 2, "disagree": 0}, "on_each_pair's_order": {"agree": 1, "disagree": 0}, "mean_difference": 3.05, "mean_absolute_difference_as_percent_of_the_mean_size": 3.8, "mean_absolute_difference_in_changes_between_members_as_percent_of_their_mean_size": 5.3}, "r²SCAN-D4 against ωB97M-V": {"on_each_member's_sign": {"agree": 2, "disagree": 0}, "on_each_pair's_order": {"agree": 1, "disagree": 0}, "mean_difference": -8.25, "mean_absolute_difference_as_percent_of_the_mean_size": 10.4, "mean_absolute_difference_in_changes_between_members_as_percent_of_their_mean_size": 3.8}, "LC-ωPBE-D3(BJ) against ωB97M-V": {"on_each_member's_sign": {"agree": 2, "disagree": 0}, "on_each_pair's_order": {"agree": 1, "disagree": 0}, "mean_difference": 4.85, "mean_absolute_difference_as_percent_of_the_mean_size": 6.1, "mean_absolute_difference_in_changes_between_members_as_percent_of_their_mean_size": 2.3}, "CCSD(T) against ωB97M-V": {"on_each_member's_sign": {"agree": 2, "disagree": 0}, "on_each_pair's_order": {"agree": 1, "disagree": 0}, "mean_difference": 8.95, "mean_absolute_difference_as_percent_of_the_mean_size": 11.2, "mean_absolute_difference_in_changes_between_members_as_percent_of_their_mean_size": 3.8}, "ωB97M-V in C-PCM against ωB97M-V": {"on_each_member's_sign": {"agree": 2, "disagree": 0}, "on_each_pair's_order": {"agree": 1, "disagree": 0}, "mean_difference": 7.25, "mean_absolute_difference_as_percent_of_the_mean_size": 9.1, "mean_absolute_difference_in_changes_between_members_as_percent_of_their_mean_size": 8.3}}}, {"quantity": "the free energy of the whole reaction with the neutral reagent, between separate molecules with no explicit water at 25 °C, in kJ/mol", "methods_and_checks": ["Each cluster is a free molecule, whose name gives the bond that breaks after a dash, or as atoms 1 and 2 of its SMILES, and one step's rate isn't a film's etch rate. The functionals' values are def2-TZVPD single points by PySCF 2.15.1, in SMD water unless another continuum is named, on B3LYP-D4's structures, which a learned potential proposed, and with B3LYP-D4's vibrations. Any CCSD(T) is Psi4 1.11's DLPNO, with MP2's correction to the basis limit and ωB97M-V's solvation. The separate reactants are the cluster alone, and the etchant with its waters, each at 1 mol/L but for water, which is pure.", "Against eight measured equilibria, ωB97M-V's net reactions are 28 kJ/mol (109%) too favourable for the four in which HF replaces a borate's OH, and 6 (47%) off on average for the rest.", "Against the NBS tables (Wagman et al., J. Phys. Chem. Ref. Data 11, Suppl. 2, 1982), ωB97M-V in SMD hydrates a lone HF 14 kJ/mol (43%) too weakly, and a water 4 kJ/mol (16%) too strongly, which by itself makes the side with HF too high."], "members": [{"member": "Si(OH)₃–OSiH₃", "ωB97M-V": -29.5, "PBE0-D3(BJ)": -27.8, "r²SCAN-D4": -32.4, "LC-ωPBE-D3(BJ)": -26.5, "CCSD(T)": -28.0, "ωB97M-V in C-PCM": -26.4}, {"member": "Si(CH₃)(OH)₂–OSiH₃", "ωB97M-V": -34.7, "PBE0-D3(BJ)": -32.7, "r²SCAN-D4": -36.9, "LC-ωPBE-D3(BJ)": -32.0, "CCSD(T)": -32.4, "ωB97M-V in C-PCM": -31.3}], "agreement": {"margin": 4.0, "all methods": {"on_each_member's_sign": {"agree": 2, "disagree": 0}, "on_each_pair's_order": {"agree": 1, "disagree": 0}}, "PBE0-D3(BJ) against ωB97M-V": {"on_each_member's_sign": {"agree": 2, "disagree": 0}, "on_each_pair's_order": {"agree": 1, "disagree": 0}, "mean_difference": 1.85, "mean_absolute_difference_as_percent_of_the_mean_size": 5.8, "mean_absolute_difference_in_changes_between_members_as_percent_of_their_mean_size": 5.8}, "r²SCAN-D4 against ωB97M-V": {"on_each_member's_sign": {"agree": 2, "disagree": 0}, "on_each_pair's_order": {"agree": 1, "disagree": 0}, "mean_difference": -2.55, "mean_absolute_difference_as_percent_of_the_mean_size": 7.9, "mean_absolute_difference_in_changes_between_members_as_percent_of_their_mean_size": 13.5}, "LC-ωPBE-D3(BJ) against ωB97M-V": {"on_each_member's_sign": {"agree": 2, "disagree": 0}, "on_each_pair's_order": {"agree": 1, "disagree": 0}, "mean_difference": 2.85, "mean_absolute_difference_as_percent_of_the_mean_size": 8.9, "mean_absolute_difference_in_changes_between_members_as_percent_of_their_mean_size": 5.8}, "CCSD(T) against ωB97M-V": {"on_each_member's_sign": {"agree": 2, "disagree": 0}, "on_each_pair's_order": {"agree": 1, "disagree": 0}, "mean_difference": 1.9, "mean_absolute_difference_as_percent_of_the_mean_size": 5.9, "mean_absolute_difference_in_changes_between_members_as_percent_of_their_mean_size": 15.4}, "ωB97M-V in C-PCM against ωB97M-V": {"on_each_member's_sign": {"agree": 2, "disagree": 0}, "on_each_pair's_order": {"agree": 1, "disagree": 0}, "mean_difference": 3.25, "mean_absolute_difference_as_percent_of_the_mean_size": 10.1, "mean_absolute_difference_in_changes_between_members_as_percent_of_their_mean_size": 5.8}}}]}